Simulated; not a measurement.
{"formula": "ScFeRu", "space_group": "Imma", "property": "plasma frequency and Fermi velocity", "method": {"name": "r²SCAN", "program": "The DFT code and BoltzTraP2 26.3.1", "known_error": "In our tests on 28 metals, its plasma frequencies missed the measured ones by 13% in the median and were mostly too high, most of all in the magnets Fe and FeSn, at 1.7 and 2.6 times the measured."}, "notes": ["BoltzTraP2 interpolated the bands from 343 irreducible k-points. The sums over the Fermi surface are at 300 K, without spin–orbit coupling. The plasma frequency is Drude's, unscreened. All electrons are taken to have one mean free path λ, which isn't calculated. Correlations that make electrons heavier are left out.", "These are the figures of the magnetic order that is given, and can change much with that order.", "The remaining notes are on the crystal's structure and ground state.", "r²SCAN puts the magnetic metals Cr, Fe and Co too low in energy beside many of their compounds, so one that has been made can seem unstable, most of all where that element is among its competing phases.", "r²SCAN can give a metal moments that are too large, or that the real one lacks, and can choose the wrong order."], "values": {"plasma_frequency_eV": 3.81, "rms_fermi_velocity_1e5_m_per_s": 3.71, "resistivity_times_mean_free_path_1e-16_ohm_m2": 14.0, "lowest_plasma_frequency_eV": 3.3, "highest_plasma_frequency_eV": 4.6, "resistivity_times_mean_free_path_along_best_axis_1e-16_ohm_m2": 10.9, "resistivity_times_mean_free_path_along_worst_axis_1e-16_ohm_m2": 16.9, "spin_polarisation_of_current_percent": -8}, "structure": {"cell": {"a": 5.026, "b": 5.199, "c": 7.145}, "sites": [["Sc", "4e", 0, 0.25, 0.6263], ["Fe", "4c", 0.25, 0.25, 0.25], ["Ru", "4a", 0, 0, 0]], "relaxed_in": "r²SCAN", "starting_structure": "a calculated one from the Alexandria database"}, "ground_state": {"method": "r²SCAN", "program": "dft", "energy_above_hull_meV_per_atom": 34, "magnetic_order": "ferromagnetic"}, "notes_on_the_results": {"notes": ["The plasma frequency is 4.60 eV along b, 3.42 along c and 3.30 along a, with a root mean square of 3.81.", "The resistivity times λ is 10.9 × 10⁻¹⁶ Ω m² along b, 15.9 along c and 16.9 along a, with a harmonic mean of 14.0.", "The mean plasma frequency is 2.58 eV for the majority spin and 2.80 eV for the minority spin, which add in squares. In these sums the two spins have 0.30 and 0.33 states per eV and atom, with root-mean-square velocities of 3.65 and 3.77 × 10⁵ m/s. With one relaxation time, the current's spin polarisation is 8%, in favour of the minority spin."]}, "run_times": {"this_property": ["r²SCAN single point with band energies, 3 runs (6 atoms, 10×10×10 k-mesh, spin-polarised): from 16 s (bands at 343 k-points) to 20 s (bands at 320 k-points) on 16 vCPUs (AMD EPYC), summing to 54 s.", "BoltzTraP2, band interpolation and Boltzmann transport, 2 runs (6 atoms, 13 bands): 13 s (125 irreducible k-points) and 14 s (343 irreducible k-points) on 4 vCPUs (AMD EPYC).", "Together these used 16 vCPU-minutes."]}}